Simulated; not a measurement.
{"formula": "SrZrO3", "space_group": "Pnma", "property": "vacancy", "of": {"defect": "Sr vacancy", "charge": 0}, "method": {"name": "r²SCAN supercell, relaxed in a fixed cell", "program": "dft", "known_error": "In 25 pure metals the vacancy's energy was 0.3 eV from the measured one on average and up to 1.1 eV off, and five vacancies other than O's in compounds with a gap were 0.2 to 1.1 eV too low; no alloy or metallic compound was checked, and of magnetic compounds only two oxides, whose O vacancies were 0.3 and 0.9 eV too high."}, "notes": ["It is in a supercell of 80 atoms that repeats every 11.6 Å.", "In the compound the chemical potential of Sr is at most its element's, and wherever it is lower, the vacancy costs less by as much.", "Only the neutral defect was calculated, though in a crystal with a gap a charged one may cost less.", "The remaining notes are on the crystal's structure and ground state.", "The gap in r²SCAN is typically 20 to 30% too narrow, by our tests."], "caution": "Some of these results are doubtful; see the notes after them.", "structure": {"cell": {"a": 5.839, "b": 8.209, "c": 5.794}, "sites": [["Sr", "4c", 0.0303, 0.25, 0.4933], ["Zr", "4a", 0, 0, 0], ["O", "4c", 0.4814, 0.25, 0.5744], ["O", "8d", 0.2147, 0.5393, 0.7145]], "relaxed_in": "r²SCAN", "starting_structure": "a measured one from the Crystallography Open Database"}, "values": {"formation_energy_with_its_atom_put_in_its_element_eV": 9.81, "the_same_with_no_atom_moved_eV": 10.78, "element_as": "fcc Sr (space group Fm-3m, ferromagnetic in r²SCAN, unlike the real metal; the moments lower that metal by about 8 meV per Sr atom)", "change_of_net_moment_muB": 2.0}, "ground_state": {"method": "r²SCAN", "program": "dft", "energy_above_hull_meV_per_atom": 0, "magnetic_order": "none"}, "notes_on_the_results": {"notes": ["Relaxing moves the nearest atoms: 8 O by 0.13 to 0.26 Å outwards.", "The crystal's gap in r²SCAN is 4.29 eV, and the vacancy leaves 2.0 empty states about 0.1 eV above the valence band.", "Many real oxides, nitrides and halides trap a hole on one or two anions beside a cation's vacancy, and a functional without exact exchange tends to spread it. So such a vacancy's empty levels may lie much deeper in the gap, and nothing here shows that it is a shallow acceptor.", "A learned potential (PET-OMat) gave DFT its first guess, and found no other low minimum by pushing the atoms around this vacancy. Four further starting structures for DFT had a new bond between two of the vacancy's anions. Those gave no clearly lower form. Also relaxed: the same site from a starting structure with bonded anions, 0.04 eV higher (its largest move is O's 2.07 Å and its shortest new contact is O–O at 1.49 Å); the same site from a starting structure with bonded anions, 0.43 eV higher (its largest move is O's 1.98 Å and its shortest new contact is O–O at 1.49 Å); the same site from a starting structure with bonded anions, 0.57 eV higher (its largest move is O's 1.21 Å and its shortest new contact is O–O at 1.50 Å)."]}, "run_times": {"this_property": ["The learned potential PET-OMat, relaxations of a supercell with a vacancy (79 atoms, 1 defect position): 69 s on 16 vCPUs (AMD EPYC).", "r²SCAN relaxation in a fixed cell, 7 runs (8 k-points): from 32 s (80 atoms, 5 steps) to 96 s (79 atoms, spin-polarised, 7 steps) on 16 vCPUs (AMD EPYC), summing to 8.3 min.", "r²SCAN single point, 15 runs (79 atoms): from 45 s (8 k-points, spin-polarised) to 98 s (16 k-points, spin-polarised) on 16 vCPUs (AMD EPYC), summing to 14 min.", "r²SCAN single point, 2 runs (20 atoms): 9 s (32 k-points) and 13 s (64 k-points) on 4 vCPUs (AMD EPYC).", "Together these used 6.2 vCPU-hours.", "Its runs, timed or not, include those on the perfect crystal, but not any shared ones behind its element's energy."]}}